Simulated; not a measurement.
{"formula": "NiCu2Zn", "space_group": "P4/mmm", "property": "Bader charges", "method": {"name": "r²SCAN, with Bader's analysis of the density", "program": "our DFT code", "known_error": "In our tests on over 100 crystals, our DFT code's and VASP's mean charges of an element differed by 0.01 e in the median, and by about 0.3 e at most, in perchlorates, where our DFT code's match a calculation with all the electrons."}, "notes": ["A Bader charge is not an oxidation state: in a salt it's usually smaller, and in an alloy it also counts how the atoms share the space.", "Our own script averages the atoms' charges, and gives any maximum of the density on a bond between two like atoms of a non-metal or metalloid to those atoms.", "Electrons between the atoms, as in an electride, count as an atom's unless the density has a maximum there."], "values": {"mean_charges_e": {"Ni": -0.15, "Cu": -0.06, "Zn": 0.27}, "mean_basin_volumes_Å3": {"Ni": 11.8, "Cu": 11.5, "Zn": 11.1}}, "structure": {"cell": {"a": 3.543, "c": 3.665}, "sites": [["Ni", "1a", 0, 0, 0], ["Cu", "2e", 0, 0.5, 0.5], ["Zn", "1c", 0.5, 0.5, 0]], "relaxed_in": "r²SCAN", "starting_structure": "a measured one from the Crystallography Open Database"}, "ground_state": {"method": "r²SCAN", "program": "our DFT code", "energy_above_hull_meV_per_atom": 6, "magnetic_order": "none"}, "run_times": {"this_property": ["Our DFT code, r²SCAN single point with Bader charges (4 atoms, 4,394 k-points): 23 s on 4 vCPUs (AMD EPYC)."]}}